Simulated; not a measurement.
{"material": "amorphous Mg₃₉Al₃₅Si₂₆ oxide", "family": "silicate glasses and oxynitrides", "design": {"base": "Al", "second": "Mg", "second_percent": 39, "third": "Si", "third_percent": 26, "fourth": null, "fourth_percent": 0, "nitrogen": 0}, "nominal_atomic_percent": {"Al": 14.37, "Mg": 16.02, "O": 58.93, "Si": 10.68}, "method": "One cell of this glass, which learned potentials quenched from the melt and DFT then relaxed. One cell's values scatter about the glass's. Springs kept the hot anions from pairing. So fast a quench leaves more disorder than a real glass has, and the composition may really crystallise or unmix. VASP then calculated the cells in r²SCAN+rVV10 at one k-point, without spin. A cell counts as relaxed if no force is over 0.15 eV/Å. A learned potential proposes how the ions follow a strain or a field, and directions in which it slides are pinned. That can leave one cell's modulus a fifth too high. The moduli are Voigt's averages, an upper bound. Neighbours are counted within 1.32 times the cation's usual distance to its three nearest anions, and their means are over the cations. The mean bond length averages each kind of bond's median. The formation energy is from the elements' crystals and molecules, whose runs had their own cutoff and k-meshes, with no correction. The electrons' responses are plain r²SCAN's. The spectrum is of independent electrons on a finer mesh, with the empty bands raised by HSE06's shift. Tauc's line is fitted where α is 30,000 to 200,000 per cm, and no gap is given where it ends well below the cells' lowest transitions. The index is at 633 nm, from ε∞ in a finite field, with that spectrum's dispersion.", "check_against_measurements": {"summary": "Against measurements on dense films and bulk glasses of oxides and oxynitrides, this method's mean error, and its root-mean-square error in a change, were: density 1% low and 5% (45 cases); Young's modulus 18% low and 21% (29 cases); index 1% high and 3% (34 cases); dielectric constant κ 3% low and 37% (76 cases); Tauc gap 13% low and 23% (31 cases, and 1 with no value). Over amorphous materials of all sorts, they were 1% high and 2% for 50 bond lengths, and 1% high and 13% for 53 coordination numbers. No formation energy or thermal conductivity was compared.", "properties": {"density": {"bar": "met", "least_change_taken_as_resolved": "12%"}, "Young's modulus": {"bar": "missed, with an error in a change of 21% (23% among films), against a bar of 11% and 64% for predicting no change", "least_change_taken_as_resolved": "26%"}, "refractive index": {"bar": "missed, with an error in a change of 4.1% among films, against a bar of 3.5% and 19% for predicting no change", "least_change_taken_as_resolved": "7%"}, "dielectric constant κ": {"bar": "missed, with an error in a change of 37% (45% among films), against a bar of 15% and 90% for predicting no change", "least_change_taken_as_resolved": "45%"}, "Tauc gap": {"bar": "missed, with an error in a change of 23%, against a bar of 9% and 39% for predicting no change", "least_change_taken_as_resolved": "26%"}, "mean bond length": {"bar": "missed, with an error in a change of 2.7% among films, against a bar of 2% and 22% for predicting no change", "least_change_taken_as_resolved": "4%"}, "mean coordination number": {"bar": "missed, with an error in a change of 13% (15% among films), against a bar of 10% and 69% for predicting no change", "least_change_taken_as_resolved": "17%"}}}, "atoms_in_the_cell": {"Al": 14, "Mg": 16, "O": 57, "Si": 10}, "density_g_per_cm3": 2.997, "youngs_modulus_gpa": 121.039, "mean_coordination": 4.6, "mean_bond_length_angstrom": 1.88, "formation_energy_ev_per_atom": -3.086, "static_dielectric_constant": 8.3, "refractive_index": 1.636, "tauc_gap_ev": 5.601, "bulk_modulus_gpa": 77.906, "shear_modulus_gpa": 48.764, "electronic_dielectric_constant": 2.639, "hse06_gap_between_levels_at_gamma_ev": 5.486, "failures": [], "structure_from_the_learned_potential": {"cubic_cell_side_angstrom": 10.291, "positions_angstrom": {"Al": [[5.475, 0.461, 9.373], [6.197, 2.898, 8.698], [1.633, 8.981, 7.346], [7.263, 1.059, 3.336], [0.814, 0.927, 0.861], [3.234, 2.329, 10.027], [1.592, 4.716, 8.531], [3.013, 9.381, 10.097], [7.692, 6.636, 1.664], [4.475, 8.613, 7.233], [7.988, 3.97, 3.073], [3.543, 9.141, 4.675], [0.179, 3.991, 5.646], [8.93, 9.117, 1.987]], "Mg": [[8.375, 2.377, 0.215], [5.583, 9.696, 1.916], [5.612, 0.926, 6.185], [5.254, 4.986, 0.608], [10.122, 7.561, 9.89], [9.851, 6.771, 3.476], [0.84, 4.17, 0.941], [9.243, 0.902, 5.951], [7.554, 8.883, 8.108], [7.552, 8.713, 4.952], [0.682, 9.56, 3.737], [9.404, 6.272, 6.987], [3.341, 3.798, 5.823], [6.585, 6.465, 6.37], [2.953, 5.195, 3.285], [5.626, 4.847, 4.295]], "O": [[3.843, 6.139, 0.135], [3.141, 9.079, 8.354], [8.421, 2.237, 2.478], [8.986, 6.217, 8.956], [9.087, 8.622, 3.731], [9.113, 2.824, 6.117], [7.084, 5.723, 0.325], [6.156, 7.128, 4.58], [2.916, 8.14, 6.023], [0.404, 4.561, 7.323], [3.725, 1.753, 6.108], [1.257, 6.043, 9.705], [6.766, 1.537, 9.824], [0.61, 9.244, 8.862], [2.151, 8.12, 0.665], [3.084, 4.899, 7.664], [1.368, 7.754, 4.074], [9.222, 4.27, 0.673], [9.822, 3.74, 3.777], [4.943, 9.453, 5.693], [6.282, 3.817, 2.193], [7.493, 10.108, 2.132], [1.896, 3.416, 9.721], [6.57, 2.533, 6.975], [4.351, 8.627, 3.184], [0.192, 9.937, 1.815], [8.582, 9.128, 9.84], [7.089, 3.471, 4.569], [4.512, 1.901, 8.896], [2.472, 0.23, 4.309], [5.078, 6.945, 7.658], [8.8, 0.138, 7.647], [9.237, 7.429, 1.427], [4.671, 9.776, 0.272], [7.378, 0.481, 4.985], [5.536, 1.355, 2.869], [2.396, 0.765, 0.166], [1.29, 0.306, 6.547], [5.352, 4.481, 8.875], [8.098, 5.696, 3.064], [0.754, 2.355, 1.923], [0.803, 7.461, 6.842], [2.574, 5.592, 5.118], [5.125, 4.872, 6.211], [7.838, 5.024, 6.527], [4.129, 3.543, 3.744], [5.797, 9.708, 8.011], [1.561, 2.781, 5.381], [7.954, 7.785, 6.621], [4.685, 5.931, 2.857], [7.803, 3.681, 9.048], [0.085, 5.816, 5.141], [4.104, 3.017, 1.144], [1.785, 5.636, 1.846], [10.088, 1.021, 4.155], [9.873, 1.215, 9.915], [6.388, 7.753, 2.015]], "Si": [[8.322, 5.017, 9.779], [9.553, 10.163, 9.027], [9.998, 2.255, 3.17], [4.618, 5.355, 7.71], [4.966, 2.849, 2.516], [7.634, 3.486, 6.15], [1.528, 6.834, 5.436], [2.256, 1.28, 5.611], [5.352, 7.338, 3.197], [2.38, 6.514, 0.558]]}}, "structure_relaxed_by_dft": {"cubic_cell_side_angstrom": 10.278, "positions_angstrom": {"Al": [[5.469, 0.457, 9.361], [6.184, 2.888, 8.684], [1.623, 8.974, 7.35], [7.257, 1.06, 3.337], [0.816, 0.931, 0.862], [3.23, 2.328, 10.01], [1.582, 4.712, 8.521], [3.008, 9.372, 10.092], [7.691, 6.627, 1.657], [4.462, 8.602, 7.227], [7.977, 3.968, 3.069], [3.516, 9.11, 4.662], [0.182, 3.991, 5.637], [8.923, 9.103, 1.984]], "Mg": [[8.352, 2.382, 0.218], [5.583, 9.687, 1.917], [5.606, 0.916, 6.167], [5.243, 4.993, 0.623], [10.108, 7.554, 9.872], [9.866, 6.759, 3.455], [0.834, 4.162, 0.941], [9.226, 0.897, 5.951], [7.543, 8.863, 8.1], [7.558, 8.694, 4.938], [0.683, 9.548, 3.727], [9.389, 6.268, 6.965], [3.352, 3.792, 5.811], [6.573, 6.458, 6.363], [2.944, 5.177, 3.283], [5.62, 4.848, 4.295]], "O": [[3.834, 6.137, 0.122], [3.134, 9.072, 8.349], [8.418, 2.235, 2.483], [8.969, 6.221, 8.933], [9.093, 8.6, 3.727], [9.104, 2.816, 6.104], [7.071, 5.72, 0.32], [6.141, 7.103, 4.564], [2.903, 8.114, 6.027], [0.395, 4.561, 7.312], [3.727, 1.758, 6.098], [1.251, 6.039, 9.691], [6.758, 1.533, 9.813], [0.608, 9.24, 8.864], [2.144, 8.119, 0.677], [3.074, 4.889, 7.655], [1.399, 7.757, 4.065], [9.206, 4.268, 0.671], [9.815, 3.746, 3.776], [4.911, 9.44, 5.685], [6.277, 3.808, 2.183], [7.489, 10.093, 2.141], [1.889, 3.414, 9.709], [6.557, 2.522, 6.963], [4.339, 8.611, 3.176], [0.194, 9.925, 1.811], [8.564, 9.112, 9.839], [7.077, 3.461, 4.56], [4.505, 1.895, 8.881], [2.467, 0.231, 4.301], [5.068, 6.94, 7.654], [8.782, 0.134, 7.64], [9.24, 7.415, 1.423], [4.668, 9.757, 0.274], [7.367, 0.474, 4.985], [5.531, 1.348, 2.868], [2.394, 0.769, 0.163], [1.294, 0.307, 6.543], [5.341, 4.469, 8.875], [8.094, 5.692, 3.061], [0.767, 2.354, 1.93], [0.79, 7.46, 6.838], [2.588, 5.584, 5.116], [5.124, 4.864, 6.21], [7.827, 5.018, 6.512], [4.127, 3.541, 3.746], [5.789, 9.696, 7.996], [1.564, 2.784, 5.363], [7.944, 7.773, 6.607], [4.675, 5.911, 2.827], [7.788, 3.677, 9.025], [0.101, 5.818, 5.129], [4.09, 3.011, 1.143], [1.776, 5.628, 1.846], [10.079, 1.015, 4.158], [9.85, 1.22, 9.917], [6.384, 7.745, 2.004]], "Si": [[8.307, 5.015, 9.754], [9.531, 10.155, 9.025], [9.996, 2.254, 3.176], [4.608, 5.347, 7.711], [4.958, 2.841, 2.513], [7.623, 3.475, 6.142], [1.544, 6.834, 5.439], [2.255, 1.283, 5.6], [5.339, 7.321, 3.176], [2.372, 6.512, 0.559]]}}, "run_times": ["melt and quench on the learned potential PET-MAD-S 1.6 (with VASP's single points, to correct its pressure), 6 runs (95 to 100 atoms): 5,306 to 6,016 s each on 4 vCPUs (AMD EPYC, Intel Xeon).", "r²SCAN+rVV10 relaxation in VASP, 6 runs (95 to 100 atoms): 283 to 353 s each on 16 vCPUs (AMD EPYC, Intel Xeon).", "r²SCAN response to a field in VASP, 4 runs (95 to 100 atoms): 682 to 1,550 s each on 16 vCPUs (AMD EPYC).", "r²SCAN+rVV10 force constants in VASP, 4 runs (95 to 100 atoms): 450 to 575 s each on 16 vCPUs (AMD EPYC, Intel Xeon).", "r²SCAN+rVV10 elastic constants in VASP, 6 runs (95 to 100 atoms): 548 to 1,102 s each on 16 vCPUs (AMD EPYC, Intel Xeon).", "HSE06 levels in VASP, 4 runs (95 to 100 atoms): 103 to 163 s each on 16 vCPUs (AMD EPYC, Intel Xeon).", "r²SCAN optical spectrum in VASP, 4 runs (95 to 100 atoms): 362 to 868 s each on 16 vCPUs (AMD EPYC, Intel Xeon)."]}